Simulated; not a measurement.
{"formula": "CuAgZn4", "space_group": "P4/mmm", "property": "relaxed structure and formation energy", "method": {"name": "r²SCAN", "program": "dft", "known_error": "On alloys and other crystals with few anions or none in our tests, it missed measured formation enthalpies by 0.05 eV per atom and volumes by 1.5% on average. Its competing phases and elements may have used any of our builds. Put on one zero, their energies agreed within 0.13 meV per atom in nine of ten, but about one magnetic run in fifty ended in another state."}, "notes": ["The hull is built from a list of measured and predicted phases of these elements, in the same method. Most of those were relaxed by a learned potential and then loosely by DFT, which in a few left the potential's cell as it was.", "In our tests the cohesive energies of 22 transition metals missed by 0.4 eV per atom on average, and a compound carries its elements' errors in proportion.", "The states at the Fermi level are averaged over about 0.1 eV.", "A label such as Zn1 counts that element's sites, in the structure's order.", "The formation energy is relative to fcc Cu, fcc Ag and hcp Zn.", "Our list of phases has no other structure of this formula, so none was compared."], "caution": "Some of these results are doubtful; see the notes after them.", "structure": {"cell": {"a": 2.976, "c": 9.463}, "sites": [["Cu", "1a", 0, 0, 0], ["Ag", "1d", 0.5, 0.5, 0.5], ["Zn", "2g", 0, 0, 0.3142], ["Zn", "2h", 0.5, 0.5, 0.1486]], "relaxed_in": "r²SCAN", "before_relaxation": {"source": "a calculated one from the Alexandria database", "space_group": "P4/mmm", "cell": {"a": 2.853, "c": 10.87}, "sites": [["Cu", "1a", 0, 0, 0], ["Ag", "1d", 0.5, 0.5, 0.5], ["Zn", "2g", 0, 0, 0.3164], ["Zn", "2h", 0.5, 0.5, 0.149]]}}, "values": {"formation_energy_eV_per_atom": -0.046, "energy_above_hull_meV_per_atom": 37, "cohesive_energy_eV_per_atom": 2.15, "band_gap_eV": 0.0, "states_at_fermi_level_per_eV_per_atom": 0.19, "unenhanced_sommerfeld_coefficient_mJ_per_K2_per_mol_of_atoms": 0.44, "density_g_per_cm3": 8.58, "volume_Å3_per_atom": 13.96, "magnetic_order": "none", "dimensions_of_bonding": 3, "is_polar": false, "nearest_neighbours_Å": {"Cu–Zn": 2.53, "Zn–Zn": 2.62, "Ag–Zn": 2.74}, "neighbours": {"Cu": "10 Zn (8 at 2.53 and 2 at 2.97 Å) and 4 Cu at 2.98 Å", "Ag": "8 Zn at 2.74 Å and 4 Ag at 2.98 Å", "Zn1": "8 Zn (4 at 2.62 and 4 at 2.98 Å), 4 Ag at 2.74 Å and 1 Cu at 2.97 Å", "Zn2": "4 Cu at 2.53 Å and 9 Zn (4 at 2.62, 1 at 2.81 and 4 at 2.98 Å)"}, "lowest_mixture_of_other_formulas": [{"formula": "Cu17Zn35", "space_group": "P1", "share_of_atoms": 0.51, "formation_energy_eV_per_atom": -0.115, "structure_is_from": "the Materials Project"}, {"formula": "AgZn2", "space_group": "Fd-3m", "share_of_atoms": 0.465, "formation_energy_eV_per_atom": -0.048, "structure_is_by_analogy": true}, {"formula": "Ag6Zn7", "space_group": "R-3m", "share_of_atoms": 0.025, "formation_energy_eV_per_atom": -0.052, "structure_is_from": "Alexandria"}], "energy_above_that_mixture_meV_per_atom": 37}, "notes_on_the_results": {"notes": ["DFT reaches this structure both by itself and after a learned potential has taken the relaxation's first steps. No distortion of lower symmetry was looked for, except any that an order of spins or orbitals brings, so the crystal may be unstable against one.", "The crystal's relaxation moved far from the starting structure.", "No lower state came from starting with parallel spins."]}, "run_times": {"relaxation_and_ground_state": ["The learned potential PET-MAD, first guess at the structure, which DFT may not use (6 atoms): 14 s on 4 vCPUs (AMD EPYC).", "r²SCAN single point, 6 runs (6 atoms): from 6 s (100 k-points, spin-polarised) to 11 s (1,152 k-points) on 4 vCPUs (AMD EPYC), summing to 54 s.", "r²SCAN relaxation, 6 runs (6 atoms): from 6 s (196 k-points, 2 steps) to 23 s (486 k-points, 8 steps) on 4 vCPUs (AMD EPYC), summing to 79 s.", "r²SCAN relaxation (6 atoms, 1,152 k-points, 4 steps): 10 s on 16 vCPUs (AMD EPYC).", "r²SCAN single point with band energies (6 atoms, 588 k-points, bands at 247 k-points): 9 s on 4 vCPUs (AMD EPYC).", "Together these used 13 vCPU-minutes."]}}